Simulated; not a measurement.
{"formula": "BaLa2O4", "space_group": "C2/c", "property": "relaxed structure and formation energy", "method": {"name": "r²SCAN", "program": "dft", "known_error": "On oxides and halides in our tests, it missed measured formation enthalpies by 0.07 eV per atom and volumes by 1% on average. Its competing phases and elements may have used any of our builds. Put on one zero, their energies agreed within 0.13 meV per atom in nine of ten, but about one magnetic run in fifty ended in another state."}, "notes": ["A learned potential took the relaxation's first steps, and DFT finished it. No distortion of lower symmetry was looked for, except any that an order of spins or orbitals brings, so the crystal may be unstable against one.", "The hull is built from a list of measured and predicted phases of these elements, in the same method. Most of those were relaxed by a learned potential and then loosely by DFT, which in a few left the potential's cell as it was.", "A label such as Ba1 counts that element's sites, in the structure's order.", "The formation energy is relative to bcc Ba, double hcp La and O₂ molecules.", "The gap in r²SCAN is typically 20 to 30% too narrow, by our tests."], "values": {"formation_energy_eV_per_atom": -3.364, "energy_above_hull_meV_per_atom": 68, "cohesive_energy_eV_per_atom": 6.4, "band_gap_eV": 3.81, "gap_is_direct": false, "least_direct_gap_eV": 3.83, "density_g_per_cm3": 5.71, "volume_Å3_per_atom": 19.89, "magnetic_order": "none", "dimensions_of_bonding": 3, "is_polar": false, "nearest_neighbours_Å": {"La–O": 2.28, "Ba–O": 2.57}, "neighbours": {"Ba1": "9 O (3 at 2.57 to 2.58 and 6 at 3.53 to 3.64 Å) [3 more O at 3.83 to 3.91 Å]", "Ba2": "6 O at 2.62 to 3.27 Å [3 more O at 3.85 to 3.94 Å]", "La1": "6 O (5 at 2.34 to 2.52 and 1 at 3.06 Å)", "La2 and La3": "6 O at 2.28 to 2.63 Å [LaO₆ octahedron, uneven bonds, angles 76 to 113°]", "O1": "4 La (2 at 2.28 and 2 at 3.06 Å, the nearest two 180° apart)", "O2 and O7": "2 La at 2.35 Å and 3 Ba (1 at 2.57 to 2.58 and 2 at 2.93 to 3.27 Å)", "O3 and O4": "3 La at 2.34 to 2.55 Å and 2 Ba (1 at 2.65 to 2.67 and 1 at 3.64 Å)", "O5": "4 La (1 at 2.42, 2 at 2.46 and 1 at 2.52 Å)", "O6": "3 La (1 at 2.35, 1 at 2.47 and 1 at 2.63 Å) and 2 Ba at 2.62 and 3.53 Å"}, "shortest_distances_of_other_pairs_Å": {"La–La": 3.37, "Ba–La": 3.66}, "lowest_mixture_of_other_formulas": [{"formula": "La2O3", "space_group": "P-3m1", "share_of_atoms": 0.714, "formation_energy_eV_per_atom": -3.683, "structure_is_from": "the Materials Project"}, {"formula": "BaO", "space_group": "Fm-3m", "share_of_atoms": 0.286, "formation_energy_eV_per_atom": -2.759, "structure_is_from": "the Materials Project"}], "energy_above_that_mixture_meV_per_atom": 54}, "structure": {"cell": {"a": 11.019, "b": 6.497, "c": 23.344, "beta": 90.65}, "sites": [["Ba", "4e", 0, 0.3796, 0.25], ["Ba", "8f", 0.1639, 0.1056, 0.6481], ["La", "8f", 0.0051, 0.3893, 0.4262], ["La", "8f", 0.1642, 0.1065, 0.9494], ["La", "8f", 0.17, 0.1173, 0.805], ["O", "4a", 0, 0, 0], ["O", "4e", 0, 0.9821, 0.25], ["O", "8f", 0.0408, 0.3027, 0.877], ["O", "8f", 0.1417, 0.1691, 0.3786], ["O", "8f", 0.1442, 0.435, 0.997], ["O", "8f", 0.1696, 0.2888, 0.1252], ["O", "8f", 0.2024, 0.4256, 0.7549]], "relaxed_in": "r²SCAN", "before_relaxation": {"source": "a calculated one from the Alexandria database", "space_group": "C2/c", "cell": {"a": 11.047, "b": 6.544, "c": 23.468, "beta": 90.89}, "sites": [["Ba", "4e", 0, 0.3879, 0.25], ["Ba", "8f", 0.1637, 0.1038, 0.6488], ["La", "8f", 0.0053, 0.3933, 0.4261], ["La", "8f", 0.163, 0.1049, 0.9499], ["La", "8f", 0.1707, 0.1112, 0.8055], ["O", "4a", 0, 0, 0], ["O", "4e", 0, 0.9853, 0.25], ["O", "8f", 0.0425, 0.3007, 0.877], ["O", "8f", 0.1412, 0.1717, 0.3799], ["O", "8f", 0.1437, 0.4327, 0.9973], ["O", "8f", 0.1686, 0.2949, 0.1261], ["O", "8f", 0.203, 0.4111, 0.7524]]}}, "notes_on_the_results": {"notes": ["Through its 9 O, Ba1 shares faces with 2 La, edges with 6 Ba and 6 La, and corners with 6 La. Through its 6 O, Ba2 shares a face with 1 La, edges with 3 Ba and 3 La, and corners with 3 Ba (Ba–O–Ba 154 to 158°) and 6 La. Through its 6 O, La1 shares a face with 1 Ba, edges with 5 La, and corners with 3 Ba and 5 La (La–O–La 147 to 180°). Through its 6 O, La2 shares a face with 1 La, edges with 5 La, and corners with 6 Ba and 2 La (La–O–La 154 to 180°). Through its 6 O, La3 shares faces with 1 Ba and 1 La, edges with 6 Ba, and corners with 6 La (La–O–La 147 to 148°).", "The crystal lies 68 meV per atom above another structure of this formula, one from the Materials Project in space group Pnma. That structure has a formation energy of −3.432 eV per atom and 17.9 Å³ per atom, and is listed with 28 atoms in its primitive cell. On its own mesh of k-points, that structure's gap is 3.6 eV in r²SCAN. The Materials Project or the COD lists a sample in that space group.", "No moments survive from a start with parallel spins.", "The band gap is indirect, from the zone-boundary point k = (1, 0, 0) to Γ. The least direct gap lies at Γ. Here k is in the reciprocal axes of the conventional cell."]}, "run_times": {"relaxation_and_ground_state": ["The learned potential PET-MAD, first guess at the structure, which DFT may not use (42 atoms): 15 s on 4 vCPUs (AMD EPYC).", "r²SCAN single point, 2 runs (42 atoms): 19 s (48 k-points) and 37 s (12 k-points, spin-polarised) on 16 vCPUs.", "r²SCAN relaxation (42 atoms, 12 k-points, 7 steps): 31 s on 16 vCPUs (Intel Xeon).", "r²SCAN single point with band energies, 2 runs (42 atoms, 12 k-points): 10 s (bands at 10 k-points) and 25 s (bands at 33 k-points) on 16 vCPUs (AMD EPYC).", "Together these used 34 vCPU-minutes."]}}